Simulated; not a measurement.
{"formula": "Bi4In2S9", "space_group": "P-3c1", "property": "point defect", "of": {"defect": "N on S's site", "site": ["S", "12g", 0.0316, 0.348, 0.9142]}, "method": {"name": "r²SCAN+rVV10 supercell at one k-point, searched from several starting structures in PBEsol, corrected for its size, and set against HSE06's band edges", "program": "VASP 6.6.1, with our DFT code for the band edges and the permittivity, and pydefect 0.10.1 for the correction", "known_error": "Twenty-four acceptors' levels were 0.26 eV from measured ones on average, and mostly too deep; formation energies were 0.5 eV off for Schottky and Frenkel pairs, nearly all in halides, and a like calculation of neutral oxygen vacancies was 0.8 eV off."}, "notes": ["Charges from +1 to −1 were calculated, in a supercell of 90 atoms whose images lie 11.9 Å apart. There, at one mean-value k-point, away from Γ, VASP relaxed eleven defect structures with PBEsol, and then, with r²SCAN+rVV10, the best at each charge that the defect held. A relaxation stops, often at its first step in the second functional, once it is predicted to gain under 4 meV more in the first or 8 meV in the second, and that gain is counted. One that runs out of steps may have up to 50 meV left. The size correction (after Kumagai and Oba) uses a static permittivity of 36 to 42 by axis. Of two sites it is on the one that is lowest at a charge of −1, by 0.00 eV in PBEsol. Its other charges were started only there, and on another site its levels may differ.", "The remaining notes are on the crystal's structure and ground state.", "The ground state's band edges weren't searched for again with spin–orbit coupling, so its gap with that may be too wide. The ground state's two gaps alone don't show whether spin–orbit coupling has inverted the bands.", "Without spin–orbit coupling, the gap in r²SCAN+rVV10 of a compound of Pb, Bi or Po can be far wider than the real one, as it is in PbTe and Bi₂Te₃.", "With spin–orbit coupling a gap in r²SCAN+rVV10 is usually too narrow, unless the bands are inverted, so it needn't be nearer the real one than the gap without."], "caution": "Some of these results are doubtful; see the notes after them.", "structure": {"cell": {"a": 6.896, "c": 18.559}, "sites": [["Bi", "4d", "1/3", "2/3", 0.02], ["Bi", "4d", "1/3", "2/3", 0.3137], ["In", "4c", 0, 0, 0.1509], ["S", "6f", 0.2833, 0, 0.25], ["S", "12g", 0.0316, 0.348, 0.9142]], "relaxed_in": "r²SCAN+rVV10", "starting_structure": "a calculated one from the Alexandria database"}, "values": {"host_band_gap_eV": 1.26, "stable_charges": [1, -1], "transition_levels": [{"charges": "+1/-1", "above_valence_band_eV": 0.11, "below_conduction_band_eV": 1.15}], "formation_energy_with_fermi_level_at_valence_band_top_eV": {"+1": 2.96, "-1": 3.18}, "formation_energy_with_fermi_level_in_mid_gap_eV": 2.55, "growth_for_these_energies": {"favours_the_defect": "most", "chemical_potentials_from_elements_at_0_K_eV": {"N": -1.03, "S": -0.76}, "in_equilibrium_with": ["the phases into which the crystal would decompose, in its place", "elemental Bi", "N₂ gas at 1000 K and 1 bar", "solid Bi₂S₃ from the Materials Project"]}}, "ground_state": {"method": "r²SCAN+rVV10", "program": "our DFT code", "energy_above_hull_meV_per_atom": 69, "magnetic_order": "none"}, "notes_on_the_results": {"notes": ["Aligned by the mean electrostatic potential, HSE06's valence-band top lies 0.22 eV below r²SCAN+rVV10's, and its conduction-band bottom 0.08 eV above r²SCAN+rVV10's, whose gap is 0.96 eV with the supercell's settings. These values leave out spin–orbit coupling, which narrows the ground state's gap by 0.34 eV. Unless it is said below, a deep level stays put while those edges move, so its depth changes by that edge's shift.", "The level (+1/−1) takes more than one electron at once (negative U), and there the charge 0 lies 0.10 eV higher by a hydrogen-like estimate.", "At a charge of −1, it has 1 In at 2.23 Å and 3 Bi at 2.28 to 2.46 Å, where S had 1 In at 2.60 Å and 3 Bi at 2.75 to 2.90 Å, and lies 0.3 Å off the site. At a charge of +1, it has 1 S at 1.78 Å and 3 Bi at 2.31 to 2.45 Å, where S had 1 In at 2.60 Å and 3 Bi at 2.75 to 2.90 Å (of which 1 In is now 4.58 Å away), and lies 1.6 Å off the site.", "These energies put the crystal 69 meV per atom above its competing phases of other formulas, so it is taken as level with them, which narrows the chemical potentials' range or fixes them.", "N₂ is taken as no richer than at 1000 K and 1 bar, and all else is at 0 K. No growth is in equilibrium with so unstable a crystal. Its own atoms' chemical potentials are on average 0.07 eV higher than those that are used, and one element's may be many times that, which would shift the formation energies, but not the levels.", "The level (+1/−1) lies so near the valence-band top that the charge +1 may not be stable. Only the nearest neighbours are listed, so longer bonds may be left out."]}, "run_times": {"this_property": ["Our DFT code, r²SCAN single point (30 atoms, 36 k-points): 43 s on 4 vCPUs (Intel Xeon Platinum 8259CL).", "Our DFT code, r²SCAN single point (30 atoms, 72 k-points): 13 s on 16 vCPUs (AMD EPYC).", "Our DFT code, r²SCAN single point with band energies, 2 runs (30 atoms, 36 k-points): 11 s (bands at 4 k-points) and 26 s (bands at 48 k-points) on 16 vCPUs (AMD EPYC).", "Our DFT code, HSE06 single point (30 atoms, 36 k-points): 3.1 min on 32 vCPUs (AMD EPYC).", "Our DFT code, r²SCAN single point with band energies (30 atoms, 36 k-points, bands at 4 k-points): 18 s on 4 vCPUs (AMD EPYC 9R45).", "Our DFT code, r²SCAN DFPT Γ-point phonons, permittivity and Born charges with their ground state (30 atoms, 36 k-points, further k-points of its own for the field's response): 11 s on one H100 GPU.", "pydefect, finite-size charge corrections, 17 runs: 2 to 5 s each on 4 vCPUs, summing to 52 s.", "Its runs, timed or not, include those on the perfect crystal, and any on an element, but not those behind its hull of competing phases."]}}